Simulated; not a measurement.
{"property": "core-level binding energies and their shifts (XPS)", "surface": "bare Mo(110)", "species": "What this step leaves on the surface.", "step": "Dissociative adsorption, on bare Mo(110): BCl₃ dissociates at its bond to Cl", "equation": "BCl₃ → BCl₂* + Cl*", "notation": "A star marks what is bound to the surface.", "molecules": ["BCl₃, boron trichloride"], "structure_from": "r²SCAN+rVV10 in our DFT code relaxed it, after a search with a learned potential. In that functional the step's energy is -3.53 eV, where a negative one is downhill. That doesn't show that the step occurs, and the product may have lower forms.", "series": ["Core levels after a step on several surfaces: BCl₃ dissociates at its bond to Cl, changing the surface", "Core levels after a step on bare Mo(110): MCl₃ dissociates at its bond to Cl, changing the central atom M", "Core levels after a step on bare Mo(110): BL₃ dissociates at its bond to L, changing the ligand L"], "slab": "The slab was cut from the bulk crystal, with 4 atomic layers. The lowest 2 are held at the bulk's places. Here its cell has 64 Mo, B and 3 Cl in all, on 1.12 nm², which makes 0.89 of the added species per nm².", "definition": "A binding energy is the energy that takes one electron out of that atom's core shell, with the other electrons relaxed and the nuclei held, as in the main line of an X-ray photoelectron spectrum (XPS). It counts from the Fermi level. For a shift from a gas, the clean face's work function is added. A shift is this line less the other, so that a positive one is a higher binding energy. Its initial-state part is the change in the depth of the shell's Kohn–Sham level without a hole, and its final-state part is the rest, which is negative where the hole is better screened. Satellites, multiplets and vibrations are left out.", "method": "Plane-wave PAW DFT in VASP 6.6.1, in r²SCAN, RPBE and PBEsol, all on that one structure, with a cutoff of 450 eV, real-space projectors, Gaussian smearing of 0.15 eV, a Γ-centred 3×3 mesh, and the Coulomb kernel cut off across the vacuum. The PAW files are Mo_sv, B and Cl_GW. Each energy is the difference of two self-consistent total energies, with and without the hole (ΔSCF). The hole is spherical and has no spin, and the rest of the core is frozen. The runs have no spin. The electron goes to the Fermi level. Our own classical correction, for a charge and its mirror image with the calculated dipole, takes out the repulsion of the hole's periodic images. Charges are Bader's, from critic2, and count the hole's own. They're only a rough guide to a shift, since a hole makes its atom's basin swell, and the border between two atoms of one element moves easily. So a species' gain of Bader electrons overstates what the hole draws from the slab, most of all where its atom is bonded to the surface. A bond here is a distance within about 0.4 Å of the sum of two covalent radii.", "scale": "The calculation gives only differences, so each functional is made to match one measured line of each element, which no shift depends on: B 1s at 199.98 eV in BCl3 gas (as given by Beach, 1985); Cl 2p3/2 at 207.39 eV in HCl gas (as given by Beach, 1985); Mo 3d5/2 at 227.9 eV from the Fermi level in molybdenum (as given by the X-Ray Data Booklet).", "known_errors": "Our lab check was on faces of metals, clean and with atoms or small molecules. r²SCAN missed 19 measured shifts of the substrate's own top atoms by 0.07 eV on average, or 20% of their mean size (RPBE by 0.06 eV and PBEsol by 0.06 eV), and by 0.1 at most, and had the right sign in 15 of the 15 of 0.2 eV or more. It missed 34 binding energies by 0.20 eV on average, or 0.05% (RPBE by 0.26 eV and PBEsol by 0.27 eV), and by 0.7 at most. In a change of those from one species or surface to another it missed by 0.29 eV, or 23% of the changes' mean size. That met our own marks. It had no case like this one, with such a species on this sort of substrate, so these values' errors may be larger. On the molecules by which we chose the PAW files, r²SCAN's shifts differed on average from those of all-electron PySCF, whose whole core relaxes, by 0.10 eV for B (3%; 5 molecules; 0.12 eV in the final-state part alone), 0.09 eV for Cl (3%; 7 molecules; 0.03 eV in the final-state part alone) and 0.17 eV for Mo (3%; 4 molecules; 0.04 eV in the final-state part alone). In tests on Al, Cu or Ru, a line moved by 0.02 eV on average and 0.07 at most with the holes twice as far apart, at the same coverage (6 holes, in PBEsol); by 0.01 eV on average and 0.02 at most with a finer k-mesh (6 holes, in PBEsol); by 0.04 eV on average and 0.14 at most with a cutoff of 600 eV and exact projectors (6 holes, in r²SCAN). At the top of a tall species the holes' distance moved one by 0.11 eV. No thicker slab of a metal was tested. No shift of a surface species from a free molecule was checked against measurements, and such a one also has the error of the face's vacuum level. The lines are for this coverage, and include the field of the species in the other cells. In three PBEsol tests outside metals, a quarter of the coverage moved a line by 0.14 to 0.37 eV, or 14 to 27% of the species' change to the vacuum level. A line also depends on its structure: bonds 0.02 Å shorter moved one molecule's Hf 4f by 0.22 eV.", "substrate": {"about": "Its own lines are of a hole in a supercell of 64 atoms of the bulk crystal, at the slab's calculated lattice. The scales' crystals have lattices of their own, so even a pure metal's line can differ a little from the one that sets its scale.", "binding_energy_eV": {"Mo 3d5/2": {"r²SCAN": 227.9, "RPBE": 227.9, "PBEsol": 227.9}}, "clean_face's_work_function_eV": {"r²SCAN": 4.63, "RPBE": 4.45, "PBEsol": 4.74}, "work_function_with_the_species_in_r²SCAN_eV": 4.49}, "lines": [{"line": "B 1s", "atom": "B1", "which_is": "B in BCl2, bonded to 2 Cl, and to 3 Mo of the surface", "atoms_like_it_with_itself": 1, "bond_lengths_ang": {"Cl": [1.85, 1.92], "surface Mo": [2.2, 2.36, 2.45]}, "height_over_the_clean_face's_outermost_heavy_atom_ang": 1.6, "binding_energy_eV": {"r²SCAN": 189.66, "RPBE": 190.04, "PBEsol": 190.04}, "shifts": [{"from": "free BCl3's B bonded to 3 Cl", "eV": {"r²SCAN": -5.68, "RPBE": -5.5, "PBEsol": -5.2}, "initial-state_part_in_r²SCAN_eV": -1.98, "final-state_part_in_r²SCAN_eV": -3.7}], "in_r²SCAN": {"bader_charge_without_and_with_the_hole_e": [0.49, -0.43], "species'_gain_of_bader_electrons_with_the_hole": 1.18, "correction_for_the_hole's_images_already_included_eV": 0.0}}, {"line": "Cl 2p3/2", "atom": "Cl2", "which_is": "Cl, bonded to 3 Mo of the surface", "atoms_like_it_with_itself": 1, "bond_lengths_ang": {"surface Mo": [2.5, 2.56, 2.57]}, "height_over_the_clean_face's_outermost_heavy_atom_ang": 1.9, "binding_energy_eV": {"r²SCAN": 199.41, "RPBE": 199.44, "PBEsol": 199.47}, "shifts": [{"from": "free BCl3's Cl bonded to B", "eV": {"r²SCAN": -2.83, "RPBE": -2.9, "PBEsol": -2.65}, "initial-state_part_in_r²SCAN_eV": 0.59, "final-state_part_in_r²SCAN_eV": -3.42}], "in_r²SCAN": {"bader_charge_without_and_with_the_hole_e": [-0.65, -0.12], "species'_gain_of_bader_electrons_with_the_hole": 0.51, "correction_for_the_hole's_images_already_included_eV": 0.0}}, {"line": "Cl 2p3/2", "atom": "Cl3", "which_is": "Cl in BCl2, bonded to B, and to 2 Mo of the surface", "atoms_like_it_with_itself": 1, "bond_lengths_ang": {"B": [1.92], "surface Mo": [2.58, 2.69]}, "height_over_the_clean_face's_outermost_heavy_atom_ang": 2.3, "binding_energy_eV": {"r²SCAN": 199.9, "RPBE": 199.91, "PBEsol": 199.94}, "shifts": [{"from": "free BCl3's Cl bonded to B", "eV": {"r²SCAN": -2.34, "RPBE": -2.42, "PBEsol": -2.18}, "initial-state_part_in_r²SCAN_eV": 1.05, "final-state_part_in_r²SCAN_eV": -3.39}], "in_r²SCAN": {"bader_charge_without_and_with_the_hole_e": [-0.69, -0.14], "species'_gain_of_bader_electrons_with_the_hole": 0.67, "correction_for_the_hole's_images_already_included_eV": -0.01}}, {"line": "Cl 2p3/2", "atom": "Cl4", "which_is": "Cl in BCl2, bonded to B, and to Mo of the surface", "atoms_like_it_with_itself": 1, "bond_lengths_ang": {"B": [1.85], "surface Mo": [2.68]}, "height_over_the_clean_face's_outermost_heavy_atom_ang": 2.7, "binding_energy_eV": {"r²SCAN": 199.25, "RPBE": 199.27, "PBEsol": 199.29}, "shifts": [{"from": "free BCl3's Cl bonded to B", "eV": {"r²SCAN": -2.99, "RPBE": -3.06, "PBEsol": -2.84}, "initial-state_part_in_r²SCAN_eV": 0.12, "final-state_part_in_r²SCAN_eV": -3.11}], "in_r²SCAN": {"bader_charge_without_and_with_the_hole_e": [-0.7, -0.1], "species'_gain_of_bader_electrons_with_the_hole": 0.7, "correction_for_the_hole's_images_already_included_eV": -0.02}}, {"line": "Mo 3d5/2", "atom": "Mo5", "which_is": "surface Mo bonded to 10 Mo, and to B and Cl of the species", "atoms_like_it_with_itself": 2, "bond_lengths_ang": {"Mo": "2.61 to 3.23", "species B": [2.45], "species Cl": [2.58]}, "height_over_the_clean_face's_outermost_heavy_atom_ang": 0.0, "binding_energy_eV": {"r²SCAN": 227.76, "RPBE": 227.75, "PBEsol": 227.75}, "shifts": [{"from": "the substrate's own line", "eV": {"r²SCAN": -0.14, "RPBE": -0.15, "PBEsol": -0.14}, "initial-state_part_in_r²SCAN_eV": -0.03, "final-state_part_in_r²SCAN_eV": -0.11}], "in_r²SCAN": {"bader_charge_without_and_with_the_hole_e": [0.19, -0.25], "range_of_the_like_atoms'_initial-state_shifts_from_this_one_eV": [0.0, 0.06], "correction_for_the_hole's_images_already_included_eV": 0.0}}, {"line": "Mo 3d5/2", "atom": "Mo6", "which_is": "surface Mo bonded to 10 Mo, and to Cl of the species", "atoms_like_it_with_itself": 4, "bond_lengths_ang": {"Mo": "2.62 to 3.15", "species Cl": [2.57]}, "height_over_the_clean_face's_outermost_heavy_atom_ang": 0.0, "binding_energy_eV": {"r²SCAN": 227.74, "RPBE": 227.72, "PBEsol": 227.73}, "shifts": [{"from": "the substrate's own line", "eV": {"r²SCAN": -0.16, "RPBE": -0.17, "PBEsol": -0.16}, "initial-state_part_in_r²SCAN_eV": 0.0, "final-state_part_in_r²SCAN_eV": -0.16}], "in_r²SCAN": {"bader_charge_without_and_with_the_hole_e": [0.11, -0.31], "range_of_the_like_atoms'_initial-state_shifts_from_this_one_eV": [-0.04, 0.04], "correction_for_the_hole's_images_already_included_eV": 0.0}}, {"line": "Mo 3d5/2", "atom": "Mo7", "which_is": "surface Mo bonded to 10 Mo, and to B of the species", "atoms_like_it_with_itself": 1, "bond_lengths_ang": {"Mo": "2.62 to 3.23", "species B": [2.2]}, "height_over_the_clean_face's_outermost_heavy_atom_ang": 0.0, "binding_energy_eV": {"r²SCAN": 227.53, "RPBE": 227.53, "PBEsol": 227.52}, "shifts": [{"from": "the substrate's own line", "eV": {"r²SCAN": -0.36, "RPBE": -0.37, "PBEsol": -0.38}, "initial-state_part_in_r²SCAN_eV": -0.31, "final-state_part_in_r²SCAN_eV": -0.05}], "in_r²SCAN": {"bader_charge_without_and_with_the_hole_e": [0.12, -0.36], "correction_for_the_hole's_images_already_included_eV": 0.0}}], "agreement_of_the_functionals": {"shifts_whose_sign_they_agree_on": 7, "shifts_whose_sign_they_disagree_on": 0, "their_mean_span": "0.18 eV, or 8% of the shifts' mean size"}, "clean_face's_top_atoms'_binding_energies_in_r²SCAN_eV": ["Mo bonded to 10 Mo, 0.0 Å deep: 227.71", "Mo bonded to 14 Mo, 2.1 Å deep: 228.03"], "structure": {"about": "In Å, with z along the outward normal. The atoms with lines are numbered, and the rest of the species and the slab's nearest atoms follow.", "cell_ang": [[10.891, 0.0, 0.0], [-3.63, 10.268, 0.0], [0.0, 0.0, 20.0]], "atoms": ["B1 0.00 0.00 0.00", "Cl2 4.62 0.87 0.32", "Cl3 -0.60 1.70 0.68", "Cl4 1.27 -0.75 1.12", "Mo5 0.68 1.76 -1.57", "Mo6 6.14 1.74 -1.57", "Mo7 -1.22 -0.85 -1.61", "Mo 1.58 -0.83 -1.55", "Mo 3.29 1.83 -1.57", "Mo 4.30 -0.82 -1.58", "Mo -3.84 -0.85 -1.59", "Mo -2.14 1.80 -1.52", "Mo -2.12 -2.11 -3.79", "Mo 5.17 0.48 -3.73", "Mo 1.55 3.05 -3.76", "Mo 7.02 3.04 -3.75", "Mo -0.26 0.48 -3.74", "Mo -0.25 -3.39 -1.61", "Mo -0.27 4.37 -1.64", "Mo 5.18 4.35 -1.62", "Mo -2.99 0.48 -3.73", "Mo 2.46 0.48 -3.72", "Mo 0.63 -2.09 -3.73", "Mo -3.00 -3.37 -1.62", "Mo -1.17 3.04 -3.73", "Mo 4.28 3.04 -3.73", "Mo 2.47 4.33 -1.62", "Mo 7.90 4.33 -1.61"]}, "run_times": ["the ground state of a slab in VASP, in PBEsol and then RPBE and then r²SCAN (68 atoms): 2,291 s on 16 vCPUs (AMD EPYC).", "a core hole of a slab in VASP, in PBEsol and then RPBE and then r²SCAN, 7 runs (68 atoms): 1,847 to 4,849 s each on 16 vCPUs (AMD EPYC, Intel Xeon)."]}